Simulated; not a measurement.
{"formula": "La2Pd4Zn3Sn", "space_group": "P-4m2", "property": "plasma frequency and Fermi velocity", "method": {"name": "r²SCAN", "program": "The DFT code and BoltzTraP2 26.3.1", "known_error": "In our tests on 28 metals, its plasma frequencies missed the measured ones by 13% in the median and were mostly too high, most of all in the magnets Fe and FeSn, at 1.7 and 2.6 times the measured."}, "notes": ["BoltzTraP2 interpolated the bands from 660 irreducible k-points. The sums over the Fermi surface are at 300 K, without spin–orbit coupling. The plasma frequency is Drude's, unscreened. All electrons are taken to have one mean free path λ, which isn't calculated. Correlations that make electrons heavier are left out."], "values": {"plasma_frequency_eV": 4.04, "rms_fermi_velocity_1e5_m_per_s": 4.66, "resistivity_times_mean_free_path_1e-16_ohm_m2": 15.4, "lowest_plasma_frequency_eV": 2.66, "highest_plasma_frequency_eV": 4.58, "resistivity_times_mean_free_path_along_best_axis_1e-16_ohm_m2": 12.0, "resistivity_times_mean_free_path_along_worst_axis_1e-16_ohm_m2": 34.1}, "structure": {"cell": {"a": 4.469, "c": 10.135}, "sites": [["La", "2g", 0, 0.5, 0.2365], ["Pd", "1a", 0, 0, 0], ["Pd", "1b", 0.5, 0.5, 0], ["Pd", "2g", 0, 0.5, 0.6371], ["Zn", "1c", 0.5, 0.5, 0.5], ["Zn", "2g", 0, 0.5, 0.8819], ["Sn", "1d", 0, 0, 0.5]], "relaxed_in": "r²SCAN", "starting_structure": "a calculated one from the Alexandria database"}, "ground_state": {"method": "r²SCAN", "program": "dft", "energy_above_hull_meV_per_atom": 55, "magnetic_order": "none"}, "notes_on_the_results": {"notes": ["The plasma frequency is 4.58 eV in the ab plane and 2.66 along c, with a root mean square of 4.04. On their own k-mesh, these sums have 0.58 states per eV and atom at the Fermi level.", "The resistivity times λ is 12.0 × 10⁻¹⁶ Ω m² in the ab plane and 34.1 along c, with a harmonic mean of 15.4."]}, "run_times": {"this_property": ["r²SCAN single point with band energies (10 atoms, 256 k-points, bands at 50 k-points): 1.8 min on 4 vCPUs (Intel Xeon).", "r²SCAN single point with band energies, 6 runs (10 atoms, 256 k-points): from 21 s (bands at 115 k-points) to 65 s (bands at 252 k-points) on 16 vCPUs, summing to 3.9 min.", "BoltzTraP2, band interpolation and Boltzmann transport, 4 runs (10 atoms, 10 bands): from 4 s (50 irreducible k-points) to 6 s (660 irreducible k-points) on 4 vCPUs (Intel Xeon), summing to 18 s.", "Together these used 70 vCPU-minutes."]}}